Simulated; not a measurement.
{"formula": "CsK2Tl3F6", "space_group": "C2/m", "property": "Bader charges", "method": {"name": "r²SCAN, with Bader's analysis of the density", "program": "our DFT code", "known_error": "In our tests on over 100 crystals, our DFT code's and VASP's mean charges of an element differed by 0.01 e in the median, and by about 0.3 e at most, in perchlorates, where our DFT code's match a calculation with all the electrons."}, "notes": ["A Bader charge is not an oxidation state: in a salt it's usually smaller, and in an alloy it also counts how the atoms share the space.", "Our own script averages the atoms' charges, and gives any maximum of the density on a bond between two like atoms of a non-metal or metalloid to those atoms.", "The values leave out spin–orbit coupling.", "The remaining notes are on the crystal's structure and ground state.", "Without spin–orbit coupling, the gap in r²SCAN of a halide of Tl or Pb is typically about 10% too narrow.", "With spin–orbit coupling a gap in r²SCAN is usually too narrow, so it needn't be nearer the real one than the gap without."], "values": {"mean_charges_e": {"Cs": 0.88, "K": 0.88, "Tl": 0.81, "F": -0.84}, "mean_basin_volumes_Å3": {"Cs": 33.8, "K": 19.5, "Tl": 29.7, "F": 16.7}}, "structure": {"cell": {"a": 17.454, "b": 3.888, "c": 7.932, "beta": 102.95}, "sites": [["Cs", "2a", 0, 0, 0], ["K", "4i", 0.3298, 0, 0.652], ["Tl", "2c", 0, 0, 0.5], ["Tl", "4i", 0.3284, 0, 0.174], ["F", "4i", 0.1752, 0, 0.5937], ["F", "4i", 0.1844, 0, 0.1253], ["F", "4i", 0.4807, 0, 0.7235]], "relaxed_in": "r²SCAN", "starting_structure": "a calculated one from the Alexandria database"}, "ground_state": {"method": "r²SCAN", "program": "our DFT code", "energy_above_hull_meV_per_atom": 34, "magnetic_order": "none"}, "run_times": {"this_property": ["Our DFT code, r²SCAN single point with Bader charges (12 atoms, 160 k-points): 33 s on 4 vCPUs (Intel Xeon)."]}}